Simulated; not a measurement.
{"formula": "NbNi3Al2", "space_group": "P4/mmm", "property": "relaxed structure and formation energy", "method": {"name": "r²SCAN", "program": "dft", "known_error": "On alloys and other crystals with few anions or none in our tests, it missed measured formation enthalpies by 0.05 eV per atom and volumes by 1.5% on average. Its competing phases and elements may have used any of our builds. Put on one zero, their energies agreed within 0.13 meV per atom in nine of ten, but about one magnetic run in fifty ended in another state."}, "notes": ["A learned potential took the relaxation's first steps, and DFT finished it. No distortion of lower symmetry was looked for, except any that an order of spins or orbitals brings, so the crystal may be unstable against one.", "The hull is built from a list of measured and predicted phases of these elements, in the same method. Most of those were relaxed by a learned potential and then loosely by DFT, which in a few left the potential's cell as it was.", "In our tests the cohesive energies of 22 transition metals missed by 0.4 eV per atom on average, and a compound carries its elements' errors in proportion.", "The states at the Fermi level are averaged over about 0.1 eV.", "A label such as Ni1 counts that element's sites, in the structure's order.", "The formation energy is relative to bcc Nb, ferromagnetic fcc Ni and fcc Al.", "Our list of phases has no other structure of this formula, so none was compared."], "structure": {"cell": {"a": 2.821, "c": 9.413}, "sites": [["Nb", "1a", 0, 0, 0], ["Ni", "1d", 0.5, 0.5, 0.5], ["Ni", "2h", 0.5, 0.5, 0.1963], ["Al", "2g", 0, 0, 0.3448]], "relaxed_in": "r²SCAN", "before_relaxation": {"source": "a calculated one from the Alexandria database", "space_group": "P4/mmm", "cell": {"a": 2.85, "c": 9.494}, "sites": [["Nb", "1a", 0, 0, 0], ["Ni", "1d", 0.5, 0.5, 0.5], ["Ni", "2h", 0.5, 0.5, 0.1968], ["Al", "2g", 0, 0, 0.3447]]}}, "values": {"formation_energy_eV_per_atom": -0.514, "energy_above_hull_meV_per_atom": 25, "cohesive_energy_eV_per_atom": 5.11, "band_gap_eV": 0.0, "states_at_fermi_level_per_eV_per_atom": 0.62, "unenhanced_sommerfeld_coefficient_mJ_per_K2_per_mol_of_atoms": 1.47, "density_g_per_cm3": 7.16, "volume_Å3_per_atom": 12.49, "magnetic_order": "none", "dimensions_of_bonding": 3, "is_polar": false, "nearest_neighbours_Å": {"Ni–Al": 2.44, "Nb–Ni": 2.72}, "neighbours": {"Nb": "8 Ni at 2.72 Å and 4 Nb at 2.82 Å [cuboctahedron]", "Ni1": "8 Al at 2.47 Å and 6 Ni (4 at 2.82 and 2 at 2.86 Å)", "Ni2": "4 Al at 2.44 Å, 4 Nb at 2.72 Å and 5 Ni (4 at 2.82 and 1 at 2.86 Å)", "Al": "8 Ni (4 at 2.44 and 4 at 2.47 Å) and 4 Al at 2.82 Å"}, "shortest_distances_of_other_pairs_Å": {"Nb–Al": 3.25}, "lowest_mixture_of_other_formulas": [{"formula": "Ni2NbAl", "space_group": "P6_3/mmc", "share_of_atoms": 0.667, "formation_energy_eV_per_atom": -0.47, "structure_is_from": "Alexandria"}, {"formula": "NiAl", "space_group": "Pm-3m", "share_of_atoms": 0.333, "formation_energy_eV_per_atom": -0.676, "structure_is_from": "the Materials Project"}], "energy_above_that_mixture_meV_per_atom": 25}, "notes_on_the_results": {"notes": ["The relaxed crystal is itself among the listed phases, one from Alexandria.", "No lower state came from starting with parallel or opposed spins. The first, coarse run had moments, which died in the relaxation."]}, "run_times": {"relaxation_and_ground_state": ["The learned potential PET-OMat, first guess at the structure, which DFT may not use (6 atoms): 8 s on 4 vCPUs (AMD EPYC).", "r²SCAN single point, 13 runs: from 4 s (6 atoms, 486 k-points, light settings) to 37 s (12 atoms, 256 k-points, spin-polarised, light settings) on 4 vCPUs (AMD EPYC), summing to 2.5 min.", "r²SCAN relaxation, 2 runs (6 atoms, 484 k-points, spin-polarised, 5 steps): 8 to 10 s each on 16 vCPUs (AMD EPYC).", "r²SCAN single point with band energies (6 atoms, 588 k-points, bands at 275 k-points): 13 s on 4 vCPUs (AMD EPYC).", "Together these used 16 vCPU-minutes."]}}